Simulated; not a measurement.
{"material": "amorphous HfMgO₃ on monolayer MoTe₂", "family": "amorphous insulators on monolayer channels", "design": {"channel": "MoTe2", "host": "Hf", "guest": "Mg", "share": 0.5, "nitrogen": 0}, "what": "one periodic stack of amorphous HfMgO₃ and monolayer MoTe₂, with two interfaces", "formula": "Hf30Mg30Mo12H8O94Te24", "method": "A stack is periodic, with one perfect trigonal prismatic sheet of 12 formula units between the two faces of a film of the insulator. The film was melted and quenched alone by the learned potential PET-MAD, with every mass set to 25 u, and four hydrogens on each face, which extra anions balance (two H₂O in an oxide). Restraints kept it within 21 Å, the anions apart, and each hydrogen on an anion near its face. That potential, with D3's dispersion, laid the sheet on the film and set the stack's height. Then r²SCAN+rVV10 relaxed its atoms for up to about eight steps at Γ, and r²SCAN at one other k-point lined up the sheet and the film's middle by the potentials at their atoms. The insulator's edges are medians over 6 cells of the glass alone, which PET-MAD quenched and r²SCAN relaxed. They are from PBE0 with 1/ε∞ of exact exchange, in one snapshot of PET-MAD's zero-point and 300 K vibrations. The sheet is cut from the 2H crystal, as r²SCAN+rVV10 relaxes that. Its edges are the free sheet's in HSE06, each moved as spin–orbit coupling moves r²SCAN's. The code is our DFT code, but for the crystal, the spin–orbit shifts and the glass's ε∞, which are VASP's.", "check_against_measurements": {"summary": "This method failed its check, against 20 barriers for holes by photoemission on MoS₂ and WS₂ of one or more layers. A change of insulator was 1.31 eV off (root mean square), where 0.5 was allowed and predicting no change gives 1.28. The values were 1.0 eV off, and the worst, one each of TiO₂ and ZnO, 2.5 eV. Three changes of channel on silica were 0.95 eV off, against 0.57. Six conduction edges by internal photoemission were from 0.4 eV too low to 1.4 eV too high. These figures are from before hydrogen was tethered to the anions in the melt. The channel's gap, which the barrier for electrons subtracts, is unchecked, as are the density, the permittivity and the bonds.", "properties": {}}, "caveats": ["The barriers rest on the dipoles of the film's faces, which the potential and the assumed amount of hydrogen set, and the standard errors leave that out. The potential feels no long-range field, and nothing keeps a film unpolarised. So a stack's barriers are for the film's middle, between faces whose own can differ by 2 eV. An insulator that is grown on a sheet may meet it quite differently, and its screening of the sheet's gap isn't included.", "A stack has a gap if r²SCAN gives it over 0.3 eV at its one k-point. The others are averaged in, and the mean is unsound if they are the majority.", "By our own rule, a cell is partly crystallised if its cations' strongest Bragg peak is over half a perfect crystal's. Glassy ones have 0.15 to 0.4 of it, and some lie between.", "The hybrid's gaps of these glasses can miss those of real films by about 2 eV either way. Silica's is 9.9 eV against a measured 8.9 (Afanas'ev and Stesmans, 2000).", "The quick quench leaves defects in some films, such as molecules of water, or silicon with under four anions."], "this_stack": {"electron_barrier_ev": 2.459, "hole_barrier_ev": 2.334, "r2scan_gap_at_one_k_point_ev": 1.486}, "mean_of_all_stacks": {"electron_barrier_ev": 2.432, "hole_barrier_ev": 2.361, "percent_with_a_gap": 100.0}, "partly_crystallised": false, "strongest_bragg_peak_of_the_cations": 0.299, "closest_pair_across_without_hydrogen": {"atoms": "Te–O", "angstrom": 3.01}, "hydrogens_on_no_anion": 0, "oxygens_with_two_or_more_hydrogens": 0, "quench_ps": 14.1, "structure_from_learned_potential": {"lattice_angstrom": [[12.271, 0.0, 0.0], [-6.135, 10.627, 0.0], [0.0, 0.0, 24.47]], "sites_fractional": [["Mo", 0.1566, 0.6699, 0.0697], ["Te", 0.8232, 0.3341, 0.9967], ["Te", 0.8231, 0.3349, 0.1432], ["Mo", 0.3243, 0.0034, 0.0686], ["Te", 0.9884, 0.6674, 0.9966], ["Te", 0.9897, 0.669, 0.1429], ["Mo", 0.1566, 0.17, 0.0692], ["Te", 0.8233, 0.8365, 0.9948], ["Te", 0.8222, 0.8354, 0.1427], ["Mo", 0.3234, 0.5037, 0.0702], ["Te", 0.9902, 0.1692, 0.9959], ["Te", 0.9903, 0.1683, 0.1432], ["Mo", 0.4906, 0.8362, 0.0701], ["Te", 0.1563, 0.5024, 0.9965], ["Te", 0.1559, 0.503, 0.1431], ["Mo", 0.4901, 0.3366, 0.069], ["Te", 0.1534, 0.9985, 0.9974], ["Te", 0.1566, 0.0018, 0.141], ["Mo", 0.6581, 0.6694, 0.0685], ["Te", 0.3234, 0.3387, 0.9967], ["Te", 0.3235, 0.3356, 0.1428], ["Mo", 0.8236, 0.0024, 0.0693], ["Te", 0.4893, 0.6693, 0.9963], ["Te", 0.4932, 0.6695, 0.1424], ["Mo", 0.6562, 0.1684, 0.0699], ["Te", 0.325, 0.8356, 0.9965], ["Te", 0.3231, 0.8385, 0.142], ["Mo", 0.823, 0.5012, 0.0697], ["Te", 0.4908, 0.1696, 0.9957], ["Te", 0.4894, 0.1697, 0.1424], ["Mo", 0.9868, 0.8334, 0.0696], ["Te", 0.6577, 0.5017, 0.9951], ["Te", 0.6566, 0.5027, 0.1425], ["Mo", 0.99, 0.335, 0.0699], ["Te", 0.656, 0.0021, 0.9962], ["Te", 0.657, 0.0022, 0.1435], ["Hf", 0.2111, 0.4092, 0.4884], ["Hf", 0.4151, 0.9881, 0.6805], ["O", 0.2245, 0.8324, 0.6667], ["O", 0.1262, 0.9835, 0.7086], ["O", 0.2766, 0.4351, 0.5823], ["O", 0.5049, 0.2981, 0.5857], ["O", 0.9898, 0.6178, 0.3988], ["Mg", 0.9916, 0.3923, 0.6846], ["O", 0.2399, 0.2328, 0.7945], ["O", 0.6526, 0.4832, 0.6487], ["Hf", 0.1081, 0.0441, 0.783], ["O", 0.5159, 0.4964, 0.5507], ["O", 0.9985, 0.3516, 0.7701], ["Mg", 0.1694, 0.2069, 0.3047], ["Mg", 0.4006, 0.3158, 0.361], ["O", 0.2901, 0.1665, 0.8999], ["Hf", 0.616, 0.8944, 0.704], ["Mg", 0.2596, 0.7491, 0.307], ["Hf", 0.8961, 0.8839, 0.4417], ["O", 0.1385, 0.8077, 0.307], ["O", 0.9817, 0.4084, 0.355], ["Hf", 0.409, 0.9094, 0.4147], ["O", 0.1173, 0.5133, 0.4877], ["O", 0.5232, 0.4719, 0.8329], ["O", 0.5788, 0.785, 0.543], ["Mg", 0.9414, 0.9756, 0.3174], ["O", 0.9954, 0.1236, 0.8186], ["Hf", 0.7034, 0.0131, 0.3859], ["O", 0.0855, 0.0245, 0.4732], ["Mg", 0.0378, 0.3, 0.5956], ["Mg", 0.3757, 0.3002, 0.8457], ["O", 0.3907, 0.9746, 0.5955], ["Mg", 0.7065, 0.7233, 0.3464], ["O", 0.8718, 0.2267, 0.6526], ["O", 0.156, 0.3841, 0.4118], ["O", 0.5781, 0.1645, 0.6453], ["O", 0.417, 0.6803, 0.8423], ["O", 0.9963, 0.1529, 0.319], ["O", 0.8558, 0.7225, 0.6871], ["O", 0.3202, 0.8119, 0.7743], ["O", 0.0588, 0.4766, 0.6077], ["O", 0.9071, 0.4773, 0.7151], ["Hf", 0.8366, 0.7135, 0.7713], ["O", 0.6504, 0.628, 0.7373], ["O", 0.8013, 0.9155, 0.3778], ["O", 0.4103, 0.8836, 0.4976], ["O", 0.1273, 0.3448, 0.678], ["Mg", 0.9912, 0.2611, 0.3722], ["Mg", 0.9608, 0.7163, 0.5505], ["O", 0.4577, 0.2407, 0.4187], ["Mg", 0.4397, 0.6088, 0.5639], ["O", 0.8575, 0.5388, 0.5155], ["O", 0.5411, 0.6876, 0.3153], ["Hf", 0.1263, 0.2971, 0.7627], ["O", 0.0062, 0.6613, 0.6244], ["Hf", 0.6392, 0.3892, 0.8159], ["Hf", 0.9503, 0.7316, 0.3186], ["Hf", 0.3147, 0.4802, 0.6721], ["Hf", 0.1797, 0.659, 0.6256], ["Hf", 0.8214, 0.9734, 0.8137], ["O", 0.1996, 0.1642, 0.599], ["Mg", 0.2263, 0.1553, 0.677], ["O", 0.3152, 0.3106, 0.4878], ["O", 0.7956, 0.9951, 0.7363], ["O", 0.0603, 0.9011, 0.5893], ["O", 0.0709, 0.1416, 0.7186], ["O", 0.9045, 0.5614, 0.2781], ["O", 0.8875, 0.2781, 0.5425], ["Hf", 0.4907, 0.8816, 0.5677], ["Mg", 0.4767, 0.1371, 0.5612], ["O", 0.6338, 0.2214, 0.5219], ["Hf", 0.5247, 0.2948, 0.6712], ["O", 0.3875, 0.573, 0.4822], ["O", 0.2682, 0.9644, 0.4155], ["O", 0.1395, 0.7589, 0.5259], ["O", 0.583, 0.0892, 0.4096], ["O", 0.6117, 0.3501, 0.741], ["O", 0.1201, 0.0335, 0.2787], ["Hf", 0.0493, 0.0532, 0.5544], ["O", 0.241, 0.157, 0.368], ["O", 0.0215, 0.748, 0.7528], ["Hf", 0.1158, 0.539, 0.4009], ["Mg", 0.2549, 0.7007, 0.5013], ["Hf", 0.6729, 0.6608, 0.6503], ["O", 0.3718, 0.3409, 0.6636], ["Hf", 0.6799, 0.4713, 0.5596], ["O", 0.9391, 0.7582, 0.4719], ["O", 0.7152, 0.7094, 0.4405], ["O", 0.8489, 0.1537, 0.4219], ["O", 0.634, 0.4461, 0.4761], ["Hf", 0.8015, 0.5798, 0.4404], ["O", 0.7135, 0.7654, 0.8247], ["O", 0.8621, 0.9728, 0.5052], ["O", 0.5536, 0.0121, 0.7412], ["O", 0.3239, 0.6962, 0.5746], ["Mg", 0.1068, 0.783, 0.4415], ["Mg", 0.2314, 0.9272, 0.5565], ["O", 0.3233, 0.0955, 0.5217], ["O", 0.1676, 0.8008, 0.8868], ["O", 0.5634, 0.8638, 0.4205], ["O", 0.5168, 0.759, 0.7542], ["O", 0.3624, 0.7347, 0.2481], ["Hf", 0.7454, 0.2165, 0.597], ["O", 0.9393, 0.8901, 0.8011], ["O", 0.2421, 0.6031, 0.6873], ["Hf", 0.2717, 0.1228, 0.4482], ["Mg", 0.8677, 0.4678, 0.3468], ["O", 0.7815, 0.3985, 0.6019], ["O", 0.1066, 0.5986, 0.8094], ["O", 0.3723, 0.1257, 0.6926], ["O", 0.9262, 0.0554, 0.6045], ["Hf", 0.3558, 0.3212, 0.5717], ["O", 0.7055, 0.8421, 0.6483], ["Mg", 0.3584, 0.0673, 0.8647], ["Mg", 0.5168, 0.8278, 0.2909], ["O", 0.0071, 0.8834, 0.3753], ["O", 0.7591, 0.3958, 0.4075], ["O", 0.4746, 0.9992, 0.8604], ["Mg", 0.7533, 0.9218, 0.5736], ["O", 0.459, 0.4833, 0.3915], ["O", 0.4866, 0.6099, 0.6451], ["Mg", 0.4858, 0.469, 0.4684], ["Mg", 0.8411, 0.5343, 0.6582], ["O", 0.6767, 0.9949, 0.302], ["Hf", 0.6181, 0.2563, 0.4442], ["Hf", 0.5466, 0.634, 0.8001], ["Mg", 0.9544, 0.461, 0.5412], ["O", 0.6699, 0.0298, 0.5739], ["Mg", 0.8958, 0.155, 0.4968], ["Hf", 0.0517, 0.822, 0.6701], ["O", 0.2487, 0.5909, 0.342], ["Mg", 0.1852, 0.9755, 0.3422], ["Hf", 0.1658, 0.7918, 0.8049], ["Hf", 0.9284, 0.4635, 0.7915], ["Mg", 0.5704, 0.7371, 0.4656], ["O", 0.8173, 0.5612, 0.8111], ["O", 0.3241, 0.3737, 0.3009], ["Mg", 0.2761, 0.6307, 0.769], ["O", 0.4823, 0.8702, 0.6523], ["O", 0.6806, 0.9953, 0.8351], ["O", 0.8534, 0.8027, 0.2871], ["Mg", 0.9147, 0.0976, 0.6789], ["O", 0.7869, 0.612, 0.3591], ["O", 0.3005, 0.4746, 0.7569], ["O", 0.0759, 0.2375, 0.524], ["O", 0.7709, 0.6591, 0.5804], ["Hf", 0.3802, 0.5374, 0.3367], ["O", 0.2415, 0.7325, 0.4225], ["O", 0.2179, 0.9793, 0.8133], ["Mg", 0.6374, 0.1265, 0.8118], ["Mg", 0.4843, 0.8706, 0.8117], ["O", 0.7588, 0.3158, 0.8222], ["O", 0.4189, 0.8789, 0.3368], ["O", 0.496, 0.2339, 0.8425], ["H", 0.7486, 0.0392, 0.2785], ["H", 0.3359, 0.6647, 0.224], ["H", 0.117, 0.0011, 0.2427], ["H", 0.9567, 0.5535, 0.251], ["H", 0.3855, 0.6524, 0.8787], ["H", 0.2023, 0.1332, 0.9068], ["H", 0.1553, 0.7261, 0.905], ["H", 0.5139, 0.9974, 0.8942]]}, "structure_after_r2scan": {"lattice_angstrom": [[12.271, 0.0, 0.0], [-6.135, 10.627, 0.0], [0.0, 0.0, 24.47]], "sites_fractional": [["Mo", 0.161, 0.7242, 0.0696], ["Te", 0.8257, 0.3854, 0.9956], ["Te", 0.8272, 0.3856, 0.1444], ["Mo", 0.3302, 0.0527, 0.0692], ["Te", 0.9904, 0.7178, 0.9965], ["Te", 0.9925, 0.719, 0.1441], ["Mo", 0.1597, 0.2239, 0.069], ["Te", 0.8274, 0.8874, 0.9939], ["Te", 0.8242, 0.8854, 0.1442], ["Mo", 0.3288, 0.5523, 0.0691], ["Te", 0.9926, 0.2196, 0.9948], ["Te", 0.9931, 0.2194, 0.1434], ["Mo", 0.4907, 0.8848, 0.07], ["Te", 0.1594, 0.5534, 0.9971], ["Te", 0.1595, 0.5528, 0.1413], ["Mo", 0.491, 0.3848, 0.0688], ["Te", 0.1551, 0.0483, 0.9995], ["Te", 0.1594, 0.0527, 0.1399], ["Mo", 0.6631, 0.7223, 0.0679], ["Te", 0.3267, 0.387, 0.9945], ["Te", 0.3267, 0.3866, 0.1433], ["Mo", 0.8291, 0.0521, 0.0692], ["Te", 0.4936, 0.7207, 0.9954], ["Te", 0.4974, 0.7196, 0.1413], ["Mo", 0.6616, 0.2221, 0.0705], ["Te", 0.3278, 0.8871, 0.9954], ["Te", 0.3272, 0.888, 0.1443], ["Mo", 0.8272, 0.5507, 0.0703], ["Te", 0.4958, 0.2196, 0.9961], ["Te", 0.4932, 0.2204, 0.1434], ["Mo", 0.9854, 0.8807, 0.0703], ["Te", 0.661, 0.5517, 0.9958], ["Te", 0.6593, 0.5533, 0.1422], ["Mo", 0.9897, 0.383, 0.0693], ["Te", 0.6598, 0.0534, 0.9975], ["Te", 0.6607, 0.0523, 0.1427], ["Hf", 0.2155, 0.3991, 0.4881], ["Hf", 0.4113, 0.974, 0.6818], ["O", 0.22, 0.8217, 0.6658], ["O", 0.1293, 0.9747, 0.7088], ["O", 0.276, 0.427, 0.5798], ["O", 0.5032, 0.2835, 0.5845], ["O", 0.9879, 0.6064, 0.3943], ["Mg", 0.9939, 0.3842, 0.6839], ["O", 0.2411, 0.221, 0.7917], ["O", 0.6465, 0.475, 0.6477], ["Hf", 0.1058, 0.0328, 0.7826], ["O", 0.5163, 0.4862, 0.5505], ["O", 0.0022, 0.3425, 0.7706], ["Mg", 0.166, 0.1934, 0.3059], ["Mg", 0.4045, 0.3001, 0.3596], ["O", 0.3109, 0.1749, 0.8995], ["Hf", 0.6154, 0.8861, 0.7049], ["Mg", 0.2554, 0.7416, 0.3044], ["Hf", 0.8961, 0.8691, 0.4431], ["O", 0.1316, 0.7952, 0.3066], ["O", 0.9823, 0.3947, 0.3574], ["Hf", 0.408, 0.903, 0.416], ["O", 0.1171, 0.4978, 0.4857], ["O", 0.529, 0.4634, 0.8306], ["O", 0.5806, 0.7751, 0.543], ["Mg", 0.9344, 0.9612, 0.3181], ["O", 0.9979, 0.1158, 0.8185], ["Hf", 0.7034, 0.0008, 0.3872], ["O", 0.0836, 0.0143, 0.4712], ["Mg", 0.0337, 0.2852, 0.5949], ["Mg", 0.3833, 0.2941, 0.839], ["O", 0.3898, 0.9625, 0.5968], ["Mg", 0.6959, 0.7033, 0.3484], ["O", 0.8708, 0.2166, 0.6535], ["O", 0.182, 0.3899, 0.4067], ["O", 0.5762, 0.1498, 0.6459], ["O", 0.4128, 0.6718, 0.841], ["O", 0.994, 0.1392, 0.3219], ["O", 0.8536, 0.7178, 0.689], ["O", 0.3209, 0.8111, 0.7721], ["O", 0.0574, 0.4655, 0.6068], ["O", 0.9114, 0.4684, 0.7165], ["Hf", 0.8345, 0.7055, 0.7726], ["O", 0.6487, 0.6195, 0.7375], ["O", 0.8005, 0.9007, 0.3802], ["O", 0.4069, 0.8729, 0.4986], ["O", 0.1286, 0.3351, 0.6768], ["Mg", 0.9943, 0.25, 0.3749], ["Mg", 0.9585, 0.7015, 0.5529], ["O", 0.458, 0.2249, 0.4191], ["Mg", 0.4413, 0.6001, 0.5634], ["O", 0.8575, 0.5258, 0.5165], ["O", 0.5234, 0.6654, 0.323], ["Hf", 0.1287, 0.2882, 0.7609], ["O", 0.9951, 0.6461, 0.6297], ["Hf", 0.6456, 0.3824, 0.8109], ["Hf", 0.9416, 0.7154, 0.3168], ["Hf", 0.3127, 0.4783, 0.6708], ["Hf", 0.1716, 0.6509, 0.621], ["Hf", 0.822, 0.9678, 0.8146], ["O", 0.2022, 0.151, 0.5973], ["Mg", 0.2278, 0.1465, 0.6767], ["O", 0.3156, 0.2957, 0.4889], ["O", 0.7952, 0.9866, 0.7376], ["O", 0.0569, 0.8875, 0.5885], ["O", 0.0682, 0.1302, 0.718], ["O", 0.9, 0.5449, 0.2768], ["O", 0.886, 0.2664, 0.5431], ["Hf", 0.4889, 0.8684, 0.5685], ["Mg", 0.4725, 0.1214, 0.5591], ["O", 0.6326, 0.2052, 0.5216], ["Hf", 0.5268, 0.282, 0.6693], ["O", 0.3917, 0.5621, 0.4802], ["O", 0.2662, 0.9539, 0.4125], ["O", 0.1414, 0.7267, 0.5448], ["O", 0.5835, 0.0778, 0.4091], ["O", 0.6308, 0.3489, 0.7352], ["O", 0.1123, 0.0195, 0.2784], ["Hf", 0.0509, 0.0415, 0.5535], ["O", 0.2418, 0.1447, 0.3668], ["O", 0.0207, 0.7415, 0.7544], ["Hf", 0.1171, 0.533, 0.4001], ["Mg", 0.2548, 0.6896, 0.5025], ["Hf", 0.6731, 0.6536, 0.6504], ["O", 0.3716, 0.3314, 0.6621], ["Hf", 0.68, 0.4623, 0.5605], ["O", 0.9479, 0.7462, 0.4722], ["O", 0.7183, 0.6945, 0.4426], ["O", 0.8494, 0.141, 0.4231], ["O", 0.6351, 0.4315, 0.4767], ["Hf", 0.8022, 0.5666, 0.4408], ["O", 0.7104, 0.7563, 0.825], ["O", 0.8617, 0.9578, 0.5059], ["O", 0.5537, 0.0024, 0.7424], ["O", 0.3288, 0.6836, 0.5751], ["Mg", 0.1022, 0.7805, 0.426], ["Mg", 0.2284, 0.9086, 0.5597], ["O", 0.317, 0.0679, 0.5187], ["O", 0.1603, 0.7714, 0.888], ["O", 0.5626, 0.8524, 0.4212], ["O", 0.5126, 0.7479, 0.7533], ["O", 0.3614, 0.7359, 0.2444], ["Hf", 0.7428, 0.2043, 0.598], ["O", 0.9363, 0.8821, 0.8015], ["O", 0.2421, 0.5962, 0.685], ["Hf", 0.2713, 0.113, 0.4486], ["Mg", 0.8674, 0.4527, 0.3462], ["O", 0.7712, 0.3831, 0.6047], ["O", 0.1116, 0.591, 0.8078], ["O", 0.3748, 0.1173, 0.6941], ["O", 0.931, 0.0534, 0.6027], ["Hf", 0.3578, 0.3154, 0.5747], ["O", 0.708, 0.8369, 0.6491], ["Mg", 0.3633, 0.064, 0.8618], ["Mg", 0.5045, 0.8064, 0.2968], ["O", 0.0063, 0.8641, 0.3758], ["O", 0.7616, 0.3841, 0.408], ["O", 0.473, 0.9899, 0.8619], ["Mg", 0.7531, 0.9118, 0.574], ["O", 0.4636, 0.4629, 0.3926], ["O", 0.4874, 0.6013, 0.6443], ["Mg", 0.4868, 0.4531, 0.4692], ["Mg", 0.8322, 0.5161, 0.662], ["O", 0.6677, 0.9727, 0.3043], ["Hf", 0.6199, 0.2456, 0.445], ["Hf", 0.5446, 0.6245, 0.7997], ["Mg", 0.958, 0.449, 0.5388], ["O", 0.6694, 0.0181, 0.5752], ["Mg", 0.8931, 0.1412, 0.4984], ["Hf", 0.0473, 0.8104, 0.6713], ["O", 0.245, 0.5873, 0.3398], ["Mg", 0.1837, 0.9656, 0.3401], ["Hf", 0.1645, 0.7817, 0.8057], ["Hf", 0.933, 0.4541, 0.7922], ["Mg", 0.5722, 0.7254, 0.4661], ["O", 0.8207, 0.5535, 0.8108], ["O", 0.3182, 0.3618, 0.3029], ["Mg", 0.2799, 0.6275, 0.766], ["O", 0.4832, 0.8612, 0.6531], ["O", 0.6797, 0.9881, 0.8358], ["O", 0.8443, 0.7885, 0.288], ["Mg", 0.9121, 0.0854, 0.6784], ["O", 0.7821, 0.5969, 0.3591], ["O", 0.3046, 0.4678, 0.7555], ["O", 0.0768, 0.228, 0.521], ["O", 0.7713, 0.651, 0.5804], ["Hf", 0.3631, 0.5114, 0.3467], ["O", 0.2338, 0.7233, 0.4254], ["O", 0.211, 0.9668, 0.8182], ["Mg", 0.6348, 0.1198, 0.8116], ["Mg", 0.4844, 0.8634, 0.8118], ["O", 0.762, 0.3081, 0.8226], ["O", 0.41, 0.8669, 0.3386], ["O", 0.5002, 0.221, 0.8322], ["H", 0.7315, 0.0165, 0.2769], ["H", 0.3352, 0.6526, 0.2313], ["H", 0.1095, 0.9871, 0.2424], ["H", 0.9574, 0.5402, 0.2514], ["H", 0.378, 0.6436, 0.8769], ["H", 0.2221, 0.143, 0.9037], ["H", 0.1513, 0.6929, 0.9009], ["H", 0.5154, 0.9885, 0.895]]}, "definitions": "The barrier for holes is the channel's valence edge less the insulator's, and that for electrons is the insulator's conduction edge less the channel's. By our own rule, the glass's valence edge passes over one filled level for every 20 anions, which in oxides usually puts it 0.2 to 0.7 eV under the highest, and with nitrogen can put it further. Its conduction edge passes over up to as many empty levels that are spread over fewer than ten atoms.", "run_times": ["r²SCAN and HSE06 on the channel in our DFT code, 2 runs (3 to 12 atoms): 17 to 235 s each on 16 vCPUs (AMD EPYC, Intel Xeon).", "melt, quench and vibrations of the glass with PET-MAD, 6 runs (110 atoms): 1,648 to 2,528 s each on 4 vCPUs (AMD EPYC).", "r²SCAN relaxation of the glass in our DFT code, 6 runs (110 atoms): 123 to 495 s each on 16 vCPUs (AMD EPYC, Intel Xeon).", "levels of the glass in our DFT code, once with HSE06 and twice with dielectric-dependent PBE0, 6 runs (110 atoms): 381 to 506 s each on 16 vCPUs (AMD EPYC).", "melt and quench of the film with PET-MAD, 16 runs (162 atoms): 2,779 to 4,248 s each on 4 vCPUs (AMD EPYC).", "relaxation of the sheet on the film with PET-MAD and D3, 16 runs (198 atoms): 366 to 785 s each on 4 vCPUs (AMD EPYC, Intel Xeon).", "r²SCAN+rVV10 relaxation of the stack in our DFT code, 15 runs (198 atoms): 132 to 308 s each on 16 vCPUs (AMD EPYC, Intel Xeon).", "r²SCAN+rVV10 relaxation of the stack in our DFT code, with no result as it stopped with an error, 2 runs: 454 to 759 s each on 16 vCPUs (AMD EPYC, Intel Xeon)."]}